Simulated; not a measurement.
{"formula": "Y4Mo4O11", "space_group": "Pbam", "property": "magnetic ordering temperature, exchange couplings and magnons", "method": {"name": "r²SCAN linear response, with a classical Monte Carlo", "program": "The DFT code and UppASD 6.0.2", "known_error": "On insulators it came within a fifth of the measured ordering temperature for 10 of 16 in our first test, but within a quarter for only 3 of 11 in a second, where it gave 0.5 to 5 times the measured one."}, "notes": ["These values belong to the calculated collinear order, which may well not be the real one, and another order would have others.", "The spins are turned slightly, with all the electrons free to relax, and the energy is mapped on E = −Σ J e·e over pairs of unit vectors, so a positive J favours parallel spins.", "The response is on a k-mesh of 30 points, with 772 empty bands and a smearing of 0.05 eV.", "The response leaves out the U with which the crystal was relaxed.", "The model leaves out anisotropy, which can hold a collinear order against a small gain.", "The Curie–Weiss temperature is much rougher than an ordering temperature, and can have the wrong sign where couplings compete.", "A coupling's neighbours are the number of such pairs that an atom of its first site has, on average.", "With the same couplings, quantum spins S would have mean-field and Curie–Weiss temperatures (S + 1)/S times as large as these classical ones.", "An element's sites are numbered as they come in the structure.", "The remaining notes are on the crystal's structure and ground state.", "The gap in r²SCAN+U may be too narrow, but a U on Mo or W can also open a gap in a crystal that is really a metal.", "r²SCAN+U can choose the wrong magnetic order, or give one to a crystal that really has none."], "caution": "Some of these results are doubtful; see the notes after them.", "values": {"neel_temperature_K": null, "mean_field_temperature_K": null, "curie_weiss_temperature_K": -389, "model_keeps_the_order": false, "magnon_bandwidth_meV": null, "mean_spins_within_spheres_μB": {"Mo3": 0.38}, "chief_couplings": [{"pair": "Mo3–Mo3", "distance_Å": 2.86, "neighbours": 1, "spins": "opposed", "J_meV": -4.1}, {"pair": "Mo3–Mo3", "distance_Å": 2.93, "neighbours": 1, "spins": "opposed", "J_meV": 11.6}, {"pair": "Mo3–Mo3", "distance_Å": 4.09, "neighbours": 1, "spins": "opposed", "J_meV": -49.3}, {"pair": "Mo3–Mo3", "distance_Å": 4.99, "neighbours": 1, "spins": "parallel", "J_meV": -41.7}, {"pair": "Mo3–Mo3", "distance_Å": 5.03, "neighbours": 1, "spins": "parallel", "J_meV": -23.1}, {"pair": "Mo3–Mo3", "distance_Å": 5.79, "neighbours": 2, "spins": "parallel", "J_meV": 15.4}, {"pair": "Mo3–Mo3", "distance_Å": 7.09, "neighbours": 2, "spins": "opposed", "J_meV": -10.2}, {"pair": "Mo3–Mo3", "distance_Å": 9.57, "neighbours": 1, "spins": "parallel", "J_meV": -2.9}, {"pair": "Mo3–Mo3", "distance_Å": 11.58, "neighbours": 2, "spins": "parallel", "J_meV": 1.2}, {"pair": "Mo3–Mo3", "distance_Å": 11.58, "neighbours": 2, "spins": "opposed", "J_meV": 0.0}]}, "structure": {"cell": {"a": 10.779, "b": 16.025, "c": 5.792}, "sites": [["Y", "4g", 0.0804, 0.0977, 0], ["Y", "4g", 0.1785, 0.7752, 0], ["Y", "4h", 0.1015, 0.2356, 0.5], ["Y", "4h", 0.1112, 0.9207, 0.5], ["Mo", "4g", 0.0995, 0.4276, 0], ["Mo", "4h", 0.0946, 0.4329, 0.5], ["Mo", "8i", 0.1374, 0.5879, 0.2528], ["O", "4e", 0, 0, 0.2524], ["O", "4g", 0.0469, 0.6589, 0], ["O", "4g", 0.2364, 0.5205, 0], ["O", "4h", 0.0407, 0.6579, 0.5], ["O", "4h", 0.2377, 0.5198, 0.5], ["O", "8i", 0.0349, 0.8269, 0.251], ["O", "8i", 0.1946, 0.3593, 0.2585], ["O", "8i", 0.2271, 0.1748, 0.2375]], "relaxed_in": "r²SCAN+U (U = 2.7 eV on Mo)", "starting_structure": "a measured one from the Crystallography Open Database"}, "ground_state": {"method": "r²SCAN+U", "program": "dft", "energy_above_hull_meV_per_atom": 107, "magnetic_order": "antiferromagnetic"}, "notes_on_the_results": {"notes": ["In this calculation it is an insulator. That is judged on a k-mesh, between whose points so narrow a gap may close.", "All of one atom's couplings add up to: Mo3 +30.8 meV. In such a sum each counts as positive where it favours this order. The model fades them out between 7 and 14 Å, and each sum is of the faded ones, though the chief couplings are given whole. In the model, parallel spins lie 66 meV per spin above this order, with the structure held.", "Cooled in UppASD, the model ends in another collinear order, 71 meV per spin below this order. That gain is 82.1% of the cooled state's energy. In that state the Mo3–Mo3 pairs at 4.99 Å that are parallel in this order have a mean cosine of −1.00, and the Mo3–Mo3 pairs at 5.03 Å that are parallel in this order have a mean cosine of −1.00.", "In a classical Monte Carlo (UppASD) the cooled state orders at 84 K, against 665 K in mean field. Since that state isn't the collinear order that was calculated, neither of its temperatures is given as a value. Couplings from small turns may not hold so far from the calculated order, so they suggest only that turning some spins would lower it. Its couplings of over a twentieth of the strongest join the spins only into chains. The Monte Carlo's figure then rests on what little holds the order together, and on the shape of the sample that was simulated, so it isn't given as a value. Whether and where the real crystal orders would also depend on quantum fluctuations and on the anisotropy, which is left out.", "The remaining notes are on the crystal's structure and ground state.", "The lowest calculated mixture of competing phases rests on the fitted energy of Mo, with which that metal's compounds are usually off by 0.1 eV for each of its atoms, and seldom by over 0.3. Alloys and other metal-rich compounds of Mo are left out in r²SCAN+U, and one of them might lower the mixture.", "In its magnetic order, a distortion shifts atoms by up to 0.03 Å, which is averaged out in the structure that is given.", "A U works against bonds between atoms of Mo or W, and favours moments in their place: in our tests with r²SCAN, it removed the pairs of MoO₂'s measured structure, and took the real La₂Mo₂O₇ from 9 to 67 meV per atom above the hull. Here such atoms have moments and lie near enough to bond, so those moments, the structure and any gap may be false, and the crystal may seem more stable than it is."]}, "run_times": {"this_property": ["r²SCAN single point (76 atoms, 16 k-points, spin-polarised, light settings): 6.6 min on 16 vCPUs (AMD EPYC).", "r²SCAN single point with exchange couplings (76 atoms, 30 k-points, spin-polarised): 2.0 h on 32 vCPUs (Intel Xeon).", "UppASD, classical Heisenberg Monte Carlo temperature scan with the model's ground state (8 spins and 372 couplings per cell, supercells of some thousands of spins): 81 s on 16 vCPUs (AMD EPYC).", "Together these used 65 vCPU-hours."]}}